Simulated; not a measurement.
{"formula": "ZrPdAuIn", "space_group": "F-43m", "property": "relaxed structure and formation energy", "method": {"name": "r²SCAN", "program": "our DFT code", "known_error": "On alloys and other crystals with few anions or none in our tests, it missed measured formation enthalpies by 0.05 eV per atom and volumes by 1.5% on average. Its competing phases and elements may have used any of our builds. Put on one zero, their energies agreed within 0.13 meV per atom in nine of ten, but about one magnetic run in fifty ended in another state."}, "notes": ["A learned potential took the relaxation's first steps, and DFT finished it. No distortion of lower symmetry was looked for, except any that an order of spins or orbitals brings, so the crystal may be unstable against one.", "The values with spin–orbit coupling rest on a further run, with no atom moved. All the others leave it out. In our tests on six compounds, our DFT code and VASP differed by 0.01 eV per atom on average in the coupling's effect on the formation energy.", "The hull is built from a list of measured and predicted phases of these elements, in the same method. Most of those were relaxed by a learned potential and then loosely by DFT, which in a few left the potential's cell as it was.", "In our tests the cohesive energies of 22 transition metals missed by 0.4 eV per atom on average, and a compound carries its elements' errors in proportion.", "The states at the Fermi level are averaged over about 0.1 eV.", "Our list of phases has no other structure of this formula, so none was compared."], "structure": {"cell": {"a": 6.674}, "sites": [["Zr", "4a", 0, 0, 0], ["Pd", "4c", 0.25, 0.25, 0.25], ["Au", "4d", 0.75, 0.75, 0.75], ["In", "4b", 0.5, 0.5, 0.5]], "relaxed_in": "r²SCAN", "before_relaxation": {"source": "a calculated one from the Alexandria database", "space_group": "F-43m", "cell": {"a": 6.724}, "sites": [["Zr", "4a", 0, 0, 0], ["Pd", "4c", 0.25, 0.25, 0.25], ["Au", "4d", 0.75, 0.75, 0.75], ["In", "4b", 0.5, 0.5, 0.5]]}}, "values": {"formation_energy_eV_per_atom": -0.645, "energy_above_hull_meV_per_atom": 37, "cohesive_energy_eV_per_atom": 4.55, "band_gap_eV": 0.0, "states_at_fermi_level_per_eV_per_atom": 0.4, "unenhanced_sommerfeld_coefficient_mJ_per_K2_per_mol_of_atoms": 0.95, "density_g_per_cm3": 11.38, "volume_Å3_per_atom": 18.58, "magnetic_order": "none", "formation_energy_with_spin_orbit_eV_per_atom": -0.657, "band_gap_with_spin_orbit_eV": 0.0, "states_at_fermi_level_with_spin_orbit_per_eV_per_atom": 0.41, "dimensions_of_bonding": 3, "is_polar": false, "nearest_neighbours_Å": {"Pd–In": 2.89, "Zr–Au": 2.89, "Zr–Pd": 2.89}, "neighbours": {"Zr": "4 Pd at 2.89 Å, 4 Au at 2.89 Å and 6 In at 3.34 Å", "Pd": "4 In at 2.89 Å, 4 Zr at 2.89 Å and 6 Au at 3.34 Å", "Au": "4 Zr at 2.89 Å, 4 In at 2.89 Å and 6 Pd at 3.34 Å", "In": "4 Pd at 2.89 Å, 4 Au at 2.89 Å and 6 Zr at 3.34 Å"}, "lowest_mixture_of_other_formulas": [{"formula": "ZrPdAu", "space_group": "I4mm", "share_of_atoms": 0.45, "formation_energy_eV_per_atom": -0.796, "structure_is_from": "OQMD"}, {"formula": "ZrAuIn", "space_group": "F-43m", "share_of_atoms": 0.3, "formation_energy_eV_per_atom": -0.617, "structure_is_from": "the Materials Project"}, {"formula": "Pd2In3", "space_group": "P-3m1", "share_of_atoms": 0.25, "formation_energy_eV_per_atom": -0.556, "structure_is_from": "the Materials Project"}], "energy_above_that_mixture_meV_per_atom": 37}, "notes_on_the_results": {"notes": ["The formation energy is relative to ω-Zr (lower in r²SCAN than its usual form), fcc Pd (ferromagnetic in r²SCAN, unlike the real metal; the moments lower that metal by about 10 meV per Pd atom), fcc Au and tetragonal In.", "No lower state came from starting with parallel or opposed spins."]}, "run_times": {"relaxation_and_ground_state": ["The learned potential PET-MAD, first guess at the structure, which DFT may not use (4 atoms): 17 s on 4 vCPUs (AMD EPYC).", "Our DFT code, r²SCAN single point, 8 runs: from 4 s (4 atoms, 432 k-points, light settings) to 20 s (8 atoms, 256 k-points, spin-polarised, light settings) on 4 vCPUs (AMD EPYC), summing to 72 s.", "Our DFT code, r²SCAN relaxation, 2 runs (4 atoms, 4 steps): 7 s (8×8×8 k-mesh) and 15 s (14×14×14 k-mesh) on 4 vCPUs (AMD EPYC).", "Our DFT code, r²SCAN single point with band energies (4 atoms, 9×9×9 k-mesh, bands at 108 k-points): 11 s on 4 vCPUs (AMD EPYC).", "Our DFT code, r²SCAN single point with density of states (4 atoms, 12×12×12 k-mesh): 11 s on 4 vCPUs (AMD EPYC).", "Our DFT code, r²SCAN+SOC single point with density of states (4 atoms, 12×12×12 k-mesh): 15 s on 16 vCPUs (AMD EPYC).", "Together these used 13 vCPU-minutes."]}}